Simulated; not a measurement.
{"formula": "Sr2SnS3F2", "space_group": "Pnma", "property": "relaxed structure and ground state", "method": {"name": "rVV10", "program": "VASP 6.6.1", "in_general": "The crystal is relaxed with density functional theory in VASP, a plane-wave PAW code, using rVV10, a nonlocal van der Waals functional, with spin. DFT starts from a learned potential's guess (PET-MAD or PET-OMat) where that lies near the starting structure, and from the starting structure too where the guess goes far. A few collinear magnetic orders are tried wherever a moment survives, and the relaxation keeps the starting symmetry unless such an order lowers it. All this is at 0 K, for perfectly ordered crystals, without zero-point energy, spin–orbit coupling or a Hubbard U. VASP gives the energies, forces and stresses, and our own optimiser moves the atoms and the cell, with the stress corrected for the finite cutoff."}, "values": {"volume_Å3_per_atom": 21.29, "density_g_per_cm3": 4.17, "formation_energy_eV_per_atom": -2.309, "band_gap_eV": 1.79, "least_direct_gap_eV": 1.79, "magnetic_order": "none"}, "structure": {"cell": {"a": 5.988, "b": 19.073, "c": 5.966}, "sites": [["Sr", "8d", 0.2467, 0.0735, -0.0027], ["Sn", "4c", 0.343, 0.25, 0.5676], ["S", "4c", 0.256, 0.25, -0.0184], ["S", "8d", 0.2576, 0.6314, -0.0131], ["F", "8d", 0.0008, 0.4997, 0.2526]], "relaxed_in": "rVV10", "starting_structure": "a measured one from the Crystallography Open Database", "before_relaxation": {"space_group": "Pnma", "cell": {"a": 5.936, "b": 18.842, "c": 5.949}, "sites": [["Sr", "8d", 0.247, 0.0736, 0.002], ["Sn", "4c", 0.335, 0.25, 0.553], ["S", "4c", 0.245, 0.25, 0.001], ["S", "8d", 0.246, 0.6338, 0.006], ["F", "8d", 0.027, 0.503, 0.232]]}}, "measured": ["Measured at an unlisted temperature: a = 5.936 Å, b = 18.842 Å and c = 5.949 Å (Inorganic Chemistry 45, 917, 2006; COD 4343867). The relaxed volume is 2.4% larger. In the measured cell, the relaxed fractional coordinates put every atom within 0.21 Å of its measured place."], "notes_on_the_results": {"notes": ["Relaxed Sr₂SnS₃F₂: space group Pnma, 32 atoms in the primitive cell, 21.29 Å³ per atom, 4.17 g/cm³", "Neighbours: Sr has 4 F (2 at 2.53, 1 at 2.54 and 1 at 2.55 Å) and 5 S at 3.12 to 3.37 Å [1 more S at 3.91 Å]. Sn has 4 S (2 at 2.39, 1 at 2.49 and 1 at 2.52 Å) [SnS₄, with angles of 98, 103, 109 and 142°]. S1 has 2 Sn at 2.49 and 2.52 Å (95° apart) and 2 Sr at 3.37 Å. S2 has 1 Sn at 2.39 Å and 4 Sr at 3.12 to 3.24 Å. F has 4 Sr (2 at 2.53, 1 at 2.54 and 1 at 2.55 Å). The shortest Sn–Sn distance is 3.70 Å.", "DFT ends in this structure both from the starting structure and from a learned potential's guess.", "Formation energy: −2.309 eV per atom, from fcc Sr (space group Fm-3m), grey Sn (space group Fd-3m), orthorhombic S₈ (space group Fddd) and F₂ molecules.", "Magnetism: no moments survive from a start with parallel spins.", "Band gap (rVV10): 1.79 eV, direct, at Γ."]}, "run_times": {"this_calculation": ["The learned potential PET-MAD, first guess at the structure, which DFT may not use (32 atoms): 13 s on 4 vCPUs (Intel Xeon).", "VASP, rVV10 single point, 3 runs (32 atoms): from 2.4 min (9 k-points, spin-polarised, light settings) to 8.4 min (32 k-points) on 32 vCPUs (AMD EPYC), summing to 14 min.", "The learned potential PET-OMat, finite-difference Hessian to precondition DFT's relaxation, 2 runs (32 atoms): 10 to 12 s each on 4 vCPUs.", "VASP, rVV10 relaxation, 2 runs (32 atoms, 9 k-points): 5.8 min (4 steps) and 16 min (10 steps) on 32 vCPUs (AMD EPYC).", "VASP, rVV10 single point with band energies (32 atoms, 16 k-points, bands at 52 k-points): 17 min on 32 vCPUs (AMD EPYC).", "Together these used 28 vCPU-hours."]}}